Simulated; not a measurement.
{"formula": "Sc2MgAg2", "space_group": "P4/mbm", "property": "orbital make-up of the electronic states", "method": {"name": "r²SCAN, with Löwdin's projections of the states", "program": "our DFT code", "known_error": "In our tests on 61 crystals, our DFT code and VASP agreed within 0.05 eV on a centre and 1 point on a share nine times in ten, but another choice of orbitals often changes a share by 10 to 60% of itself, and typically moves a centre by 0.1 eV, or by 0.3 for an early metal's d and 0.7 for a metal's p."}, "notes": ["Our DFT code projects the states on free atoms' orbitals, made orthogonal by Löwdin's method, and our own script averages over energy, so counts and shares are approximate.", "A shell's centre is the mean energy of the middle 80% of its filled states, over all its element's atoms, and its marks are the means around their 10% and 90% points. Its count includes its share of the bonds, so a formally empty shell has one too.", "Energies are from the Fermi level, and states are counted down to −12 eV, or −17 for Sc 3d. A shell may have gaps between its marks, so its centre is a mean and needn't be a level. Weight in a distant band can pull a mark far out, and the centre too.", "Densities of states are of both spins, and are converged to about 5%, except beside narrow peaks and in dips. Those at the Fermi level are averaged over about 0.1 eV, so beside a steep edge they take in its tail.", "The rest of the states lies in shells that aren't named, such as most elements' outer s, or in no orbital, as between the atoms. Most metals' empty p shells aren't projected on, so their neighbours' counts and shares take in part of that weight.", "The d shell of Sc is wide enough to take in part of the neighbours' states, so its weight in the filled states and at the Fermi level can be too high."], "structure": {"cell": {"a": 7.77, "c": 3.461}, "sites": [["Sc", "4g", 0.1638, 0.6638, 0], ["Mg", "2b", 0, 0, 0.5], ["Ag", "4h", 0.3681, 0.8681, 0.5]], "relaxed_in": "r²SCAN", "starting_structure": "a calculated one from the Alexandria database"}, "values": {"filled_shells": {"Sc 3d": {"electrons_per_atom": 1.9, "centre_eV": -1.52, "lower_mark_eV": -5.2, "upper_mark_eV": -0.1}, "Ag 4d": {"electrons_per_atom": 9.7, "centre_eV": -5.51, "lower_mark_eV": -6.0, "upper_mark_eV": -5.0}}, "states_at_the_fermi_level_per_eV_per_atom": 1.02, "mean_states_per_eV_per_atom_in_ranges_from_the_fermi_level": {"−1.5 to 0 eV": 0.56, "−0.3 to 0 eV": 0.89, "0 to 0.3 eV": 0.79, "0 to 1.5 eV": 0.84}, "shares_at_the_fermi_level_percent": {"Sc 3d": 65, "Ag 4d": 2, "the rest": 33}, "states_at_the_fermi_level_per_eV_per_atom_of_its_element": {"Sc 3d": 1.65, "Ag 4d": 0.053}}, "ground_state": {"method": "r²SCAN", "program": "our DFT code", "energy_above_hull_meV_per_atom": 8, "magnetic_order": "none"}, "notes_on_the_results": {"notes": ["Within 1.5 eV of the Fermi level the density of states, per eV and atom and averaged over about 0.1 eV, is highest (1.67) at the upper end of that range. Within 1.5 eV of the Fermi level it is lowest (0.28) at −1.35 eV."]}, "run_times": {"this_property": ["Our DFT code, r²SCAN single point with density of states (10 atoms, 250 k-points, 1,539-point k-mesh for the density of states): 16 s on 16 vCPUs (AMD EPYC)."]}}